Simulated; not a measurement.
{"formula": "CaLaCuAu", "space_group": "F-43m", "property": "orbital make-up of the electronic states", "method": {"name": "r²SCAN, with Löwdin's projections of the states", "program": "our DFT code", "known_error": "In our tests on 61 crystals, our DFT code and VASP agreed within 0.05 eV on a centre and 1 point on a share nine times in ten, but another choice of orbitals often changes a share by 10 to 60% of itself, and typically moves a centre by 0.1 eV, or by 0.3 for an early metal's d and 0.7 for a metal's p."}, "notes": ["Our DFT code projects the states on free atoms' orbitals, made orthogonal by Löwdin's method, and our own script averages over energy, so counts and shares are approximate.", "A shell's centre is the mean energy of the middle 80% of its filled states, over all its element's atoms, and its marks are the means around their 10% and 90% points. Its count includes its share of the bonds, so a formally empty shell has one too.", "Energies are from the Fermi level, and states are counted down to −12 eV, or −17 for La 5d. A shell may have gaps between its marks, so its centre is a mean and needn't be a level. Weight in a distant band can pull a mark far out, and the centre too.", "Densities of states are of both spins, and are converged to about 5%, except beside narrow peaks and in dips. Those at the Fermi level are averaged over about 0.1 eV, so beside a steep edge they take in its tail.", "The rest of the states lies in shells that aren't named, such as most elements' outer s, or in no orbital, as between the atoms. Most metals' empty p shells aren't projected on, so their neighbours' counts and shares take in part of that weight.", "The empty d shell of Ca is projected on for the shares, and not for the counts.", "The d shells of Ca and La are wide enough to take in part of the neighbours' states, so their weight in the filled states and at the Fermi level can be too high.", "The f shell of La is empty in the free atom, so its count is mixed in from other states, and its weight in the filled states and at the Fermi level depends much on the projection.", "These states are calculated without spin–orbit coupling, which would split Au 5d."], "values": {"filled_shells": {"La 5d": {"electrons_per_atom": 2.8, "centre_eV": -2.02, "lower_mark_eV": -5.0, "upper_mark_eV": -0.3}, "La 4f": {"electrons_per_atom": 0.2, "centre_eV": -2.11, "lower_mark_eV": -4.9, "upper_mark_eV": -0.1}, "Cu 3d": {"electrons_per_atom": 9.8, "centre_eV": -2.84, "lower_mark_eV": -3.0, "upper_mark_eV": -2.6}, "Au 5d": {"electrons_per_atom": 9.6, "centre_eV": -4.92, "lower_mark_eV": -5.1, "upper_mark_eV": -4.5}}, "states_at_the_fermi_level_per_eV_per_atom": 0.7, "mean_states_per_eV_per_atom_in_ranges_from_the_fermi_level": {"−1.5 to 0 eV": 0.48, "−0.3 to 0 eV": 0.57, "0 to 0.3 eV": 0.79, "0 to 1.5 eV": 0.81}, "shares_at_the_fermi_level_percent": {"La 5d": 40, "Ca 3d": 15, "La 4f": 5, "Cu 3d": 3, "Au 5d": 2, "the rest": 34}, "states_at_the_fermi_level_per_eV_per_atom_of_its_element": {"Ca 3d": 0.43, "La 5d": 1.13, "La 4f": 0.14, "Cu 3d": 0.094, "Au 5d": 0.067}}, "structure": {"cell": {"a": 7.29}, "sites": [["Ca", "4a", 0, 0, 0], ["La", "4b", 0.5, 0.5, 0.5], ["Cu", "4c", 0.25, 0.25, 0.25], ["Au", "4d", 0.75, 0.75, 0.75]], "relaxed_in": "r²SCAN", "starting_structure": "a calculated one from the Alexandria database"}, "ground_state": {"method": "r²SCAN", "program": "our DFT code", "energy_above_hull_meV_per_atom": 60, "magnetic_order": "none"}, "notes_on_the_results": {"notes": ["Within 1.5 eV of the Fermi level the density of states, per eV and atom and averaged over about 0.1 eV, is highest (1.79) at +1.40 eV. Within 1.5 eV of the Fermi level it is lowest (0.11) at the lower end of that range."]}, "run_times": {"this_property": ["Our DFT code, r²SCAN single point with density of states, 2 runs (4 atoms, 9×9×9 k-mesh, 16×16×16 k-mesh for the density of states): 24 to 26 s each on 4 vCPUs (AMD EPYC).", "Of these, the runs added for the analysis of the shells (methods run: r²SCAN) used 96 vCPU-seconds.", "Of these, the runs added for the analysis of the Fermi level (methods run: r²SCAN) used 1.7 vCPU-minutes.", "A calculation may also rest on runs that weren't added for it."]}}